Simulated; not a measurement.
{"formula": "Zn2GaAl6", "space_group": "C2/m", "property": "relaxed structure and formation energy", "method": {"name": "r²SCAN", "program": "dft", "known_error": "On alloys and other crystals with few anions or none in our tests, it missed measured formation enthalpies by 0.05 eV per atom and volumes by 1.5% on average. Its competing phases and elements may have used any of our builds. Put on one zero, their energies agreed within 0.13 meV per atom in nine of ten, but about one magnetic run in fifty ended in another state."}, "notes": ["A learned potential took the relaxation's first steps, and DFT finished it. No distortion of lower symmetry was looked for, except any that an order of spins or orbitals brings, so the crystal may be unstable against one.", "The hull is built from a list of measured and predicted phases of these elements, in the same method. Most of those were relaxed by a learned potential and then loosely by DFT, which in a few left the potential's cell as it was.", "The states at the Fermi level are averaged over about 0.1 eV.", "A label such as Al1 counts that element's sites, in the structure's order.", "The formation energy is relative to hcp Zn, α-Ga and fcc Al.", "Our list of phases has no other structure of this formula, so none was compared."], "structure": {"cell": {"a": 12.701, "b": 2.847, "c": 9.433, "beta": 120.15}, "sites": [["Zn", "4i", 0.3409, 0, 0.7085], ["Ga", "2a", 0, 0, 0], ["Al", "4i", 0.0433, 0, 0.7414], ["Al", "4i", 0.2344, 0, 0.109], ["Al", "4i", 0.3746, 0, 0.4508]], "relaxed_in": "r²SCAN", "before_relaxation": {"source": "a calculated one from the Alexandria database", "space_group": "C2/m", "cell": {"a": 12.646, "b": 2.91, "c": 9.616, "beta": 120}, "sites": [["Zn", "4i", 0.3387, 0, 0.7075], ["Ga", "2a", 0, 0, 0], ["Al", "4i", 0.0407, 0, 0.74], ["Al", "4i", 0.2376, 0, 0.1114], ["Al", "4i", 0.3752, 0, 0.4528]]}}, "values": {"formation_energy_eV_per_atom": 0.105, "energy_above_hull_meV_per_atom": 105, "cohesive_energy_eV_per_atom": 2.93, "band_gap_eV": 0.0, "states_at_fermi_level_per_eV_per_atom": 0.36, "unenhanced_sommerfeld_coefficient_mJ_per_K2_per_mol_of_atoms": 0.84, "density_g_per_cm3": 4.08, "volume_Å3_per_atom": 16.39, "magnetic_order": "none", "dimensions_of_bonding": 3, "is_polar": false, "nearest_neighbours_Å": {"Ga–Al": 2.62, "Zn–Al": 2.67}, "neighbours": {"Zn": "7 Al at 2.67 to 2.82 Å, 2 Ga at 2.84 Å and 2 Zn at 2.85 Å", "Ga": "4 Al (2 at 2.62 and 2 at 2.76 Å), 4 Zn at 2.84 Å and 2 Ga at 2.85 Å", "Al1": "1 Ga at 2.76 Å, 2 Zn at 2.82 Å and 9 Al at 2.83 to 3.08 Å", "Al2": "1 Ga at 2.62 Å, 8 Al at 2.69 to 3.08 Å and 2 Zn at 2.75 Å", "Al3": "3 Zn (1 at 2.67 and 2 at 2.76 Å) and 8 Al at 2.79 to 2.88 Å"}, "lowest_mixture_of_other_formulas": [{"formula": "Al", "share_of_atoms": 0.667}, {"formula": "Zn", "share_of_atoms": 0.222}, {"formula": "Ga", "share_of_atoms": 0.111}], "energy_above_that_mixture_meV_per_atom": 105}, "notes_on_the_results": {"notes": ["No moments survive from a start with parallel spins."]}, "run_times": {"relaxation_and_ground_state": ["The learned potential PET-MAD, first guess at the structure, which DFT may not use (9 atoms): 14 s on 4 vCPUs (Intel Xeon).", "r²SCAN single point, 2 runs (9 atoms): 9 s (240 k-points, light settings) and 13 s (81 k-points, spin-polarised) on 4 vCPUs.", "r²SCAN single point, 2 runs (9 atoms): 6 s (240 k-points, spin-polarised, light settings) and 7 s (735 k-points) on 16 vCPUs (AMD EPYC).", "r²SCAN relaxation, 2 runs (9 atoms): 9 s (300 k-points, 8 steps) and 16 s (735 k-points, 10 steps) on 16 vCPUs (AMD EPYC).", "r²SCAN single point with band energies (9 atoms, 300 k-points, bands at 447 k-points): 8 s on 16 vCPUs (AMD EPYC).", "Together these used 15 vCPU-minutes."]}}